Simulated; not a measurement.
{"formula": "La2PdCuZn4", "space_group": "Amm2", "property": "orbital make-up of the electronic states", "method": {"name": "r²SCAN, with Löwdin's projections of the states", "program": "our DFT code", "known_error": "In our tests on 61 crystals, our DFT code and VASP agreed within 0.05 eV on a centre and 1 point on a share nine times in ten, but another choice of orbitals often changes a share by 10 to 60% of itself, and typically moves a centre by 0.1 eV, or by 0.3 for an early metal's d and 0.7 for a metal's p."}, "notes": ["Our DFT code projects the states on free atoms' orbitals, made orthogonal by Löwdin's method, and our own script averages over energy, so counts and shares are approximate.", "A shell's centre is the mean energy of the middle 80% of its filled states, over all its element's atoms, and its marks are the means around their 10% and 90% points. Its count includes its share of the bonds, so a formally empty shell has one too.", "In our tests against measurement (in arXiv:1505.05245 and arXiv:2007.11150), r²SCAN put the d states of Zn and Cd 1.6 to 3.2 eV too high.", "Energies are from the Fermi level, and states are counted down to −12 eV, or −17 for La 5d and Zn 3d. A shell may have gaps between its marks, so its centre is a mean and needn't be a level. Weight in a distant band can pull a mark far out, and the centre too.", "Densities of states are of both spins, and are converged to about 5%, except beside narrow peaks and in dips. Those at the Fermi level are averaged over about 0.1 eV, so beside a steep edge they take in its tail.", "The d shell of La is wide enough to take in part of the neighbours' states, so its weight in the filled states and at the Fermi level can be too high.", "The f shell of La is empty in the free atom, so its count is mixed in from other states, and its weight in the filled states and at the Fermi level depends much on the projection."], "caution": "Some of these results are doubtful; see the notes after them.", "values": {"filled_shells": {"La 5d": {"electrons_per_atom": 2.8, "centre_eV": -2.39, "lower_mark_eV": -5.7, "upper_mark_eV": -0.3}, "La 4f": {"electrons_per_atom": 0.2, "centre_eV": -1.66, "lower_mark_eV": -4.7, "upper_mark_eV": -0.2}, "Pd 4d": {"electrons_per_atom": 9.4, "centre_eV": -3.54, "lower_mark_eV": -4.8, "upper_mark_eV": -2.5}, "Cu 3d": {"electrons_per_atom": 9.7, "centre_eV": -3.39, "lower_mark_eV": -4.0, "upper_mark_eV": -2.8}, "Zn 3d": {"electrons_per_atom": 9.9, "centre_eV": -7.35, "lower_mark_eV": -7.6, "upper_mark_eV": -7.1}}, "states_at_the_fermi_level_per_eV_per_atom": 0.4, "mean_states_per_eV_per_atom_in_ranges_from_the_fermi_level": {"−1.5 to 0 eV": 0.44, "−0.3 to 0 eV": 0.43, "0 to 0.3 eV": 0.43, "0 to 1.5 eV": 0.52}, "shares_at_the_fermi_level_percent": {"La 5d": 45, "La 4f": 6, "Pd 4d": 3, "Cu 3d": 2, "Zn 3d": 1, "the rest": 43}, "states_at_the_fermi_level_per_eV_per_atom_of_its_element": {"La 5d": 0.72, "La 4f": 0.1, "Pd 4d": 0.1, "Cu 3d": 0.048, "Zn 3d": 0.007}}, "structure": {"cell": {"a": 7.22, "b": 4.36, "c": 9.89}, "sites": [["La", "2a", 0, 0, 0], ["La", "2b", 0.5, 0, 0.1403], ["Pd", "2a", 0, 0, 0.2818], ["Cu", "2b", 0.5, 0, 0.8526], ["Zn", "4c", 0.1951, 0, 0.7159], ["Zn", "4c", 0.3153, 0, 0.4244]], "relaxed_in": "r²SCAN", "starting_structure": "a calculated one from the Open Quantum Materials Database"}, "ground_state": {"method": "r²SCAN", "program": "our DFT code", "energy_above_hull_meV_per_atom": 16, "magnetic_order": "none"}, "notes_on_the_results": {"notes": ["Within 1.5 eV of the Fermi level the density of states, per eV and atom and averaged over about 0.1 eV, is highest (0.78) at the upper end of that range. Within 1.5 eV of the Fermi level it is lowest (0.35) at +1.10 eV.", "The rest of the states lies in shells that aren't named, such as most elements' outer s, or in no orbital, as between the atoms. At the Fermi level it is so large that the named shells are a poor description. Most metals' empty p shells aren't projected on, so their neighbours' counts and shares take in part of that weight."]}, "run_times": {"this_property": ["Our DFT code, r²SCAN single point with density of states (8 atoms, 405 k-points, 2,601-point k-mesh for the density of states): 54 s on 16 vCPUs (AMD EPYC)."]}}